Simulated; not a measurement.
{"film": "amorphous In–Ga–Zn oxide (In:Ga:Zn = 2:1:2)", "defect": "one added H", "method": "Plane-wave PAW DFT in VASP 6.6.1, with the potentials In_d, Ga_d_GW, Zn, O and H, at 450 eV, in a periodic amorphous cell of about 72 metal atoms, made self-consistent at the one k-point (¼, ¼, ¼). Each run begins with a rough one in PBEsol, which in a charged cell gives a BRMIX warning, as it starts from neutral atoms. Every run is a single point at a structure that r²SCAN relaxed in our DFT code, in a cell that a learned potential had quenched. A defect's structure is a minimum from a search about one site. It needn't be the lowest there, nor its charge the stable one. The cell has one defect for about 100 O, and a uniform background cancels any charge. Its O are matched to the perfect film's by the least movement, which also names any vacant site, and a distance from the defect is from the nearest of that site and its H. r²SCAN and LAK are meta-GGAs, and HSE06 is a screened hybrid. A shift is a core electron's binding energy, as XPS sees it, less its element's mean in the perfect cell. An initial-state shift has no hole, and is that of the depth of r²SCAN's 1s level, for the metals too. A shift with the hole comes from the cost in total energy of taking an electron from one atom's O 1s, In 3d, Ga 2p or Zn 2p shell and out of the cell, while the valence electrons relax, without spin, and the atoms and the other core electrons are held. That cost less the 1s level's depth is set against its mean over eight O, or two atoms of that metal, drawn at random from the perfect cell, and the difference is added to the initial-state shift. A defect's cell is aligned with the perfect one on the levels of the half of the atoms that lie furthest from the defect. The atoms described are any hydroxyl's O, the nearest metal to any H on metal and, where electrons are trapped, the nearby metal or pair of metals whose spheres gain most s electrons in r²SCAN. Beside an H, those must also match the metals that hold the electrons in our DFT code. If that leaves no O or no metal, the most changed one is added, which is that within 4 Å whose 1s level the defect moves most, up or down. In, Ga and Zn count as bonded to O within 2.65, 2.35 and 2.5 Å, and to H within 2.45, 2.2 and 2.25, and H to O within 1.3.", "film's_making": "The film is modelled by 7 cubic, periodic and stoichiometric cells of 161 atoms, with no surface and no hydrogen of their own. A learned potential cooled each from a melt, at 10 K/ps from 1,900 to 700 K, at no pressure. 1 more of this film's cells was dropped for beginning to crystallise. r²SCAN relaxed the cells to zero pressure, though a cube keeps a shear stress of about 1 GPa, and aged them: it put a vacancy (neutral, and +2) or a proton at each O, or a hydride beside each metal atom, relaxed, undid that and relaxed again, and kept any form that was over 0.04 eV lower with no O–O or metal–metal bond. A wider search can still find lower ones. A sputtered or ALD film isn't made so, and its structure may differ.", "known_errors": "An initial-state shift can have the wrong sign beside a defect: in our first 450 or so defects, r²SCAN's hole added 0.4 to 1.0 eV at a hydroxyl, and took 0.3 to 1.0 eV from a metal with trapped electrons, 0.2 ± 0.1 from a hydride's metal and 0.1 ± 0.2 from an O beside a vacancy. Beside a charged defect that was alone, with no free carriers, the shifts would be roughly 0.2 eV higher for each positive charge and lower for each negative one, which can be 100% of them, and that isn't added. The few drawn atoms leave the zero of the shifts with a hole unsure by about 0.04 eV, or 8% of a shift of 0.5 eV. In five defects' cells, a cutoff of 600 eV or four k-points moved r²SCAN's shifts by at most 0.01 eV, or 2% of their mean size. Between gases, such shifts were within about 5% of those of PySCF with all electrons, though each metal had only two or three gases. No larger cell was tried, and no second code has repeated a film.", "lab_check": "Against hydroxyls' measured O 1s shifts in eight crystalline hydroxides and oxyhydroxides, r²SCAN's were 14% (0.16 eV) off on average, mostly too small, which passes our bar of 25%. LAK's and HSE06's were 12% off. In amorphous InGaZnO₄, ZnGa₂O₄ and ZnAl₂O₄, seven separations of O 1s from a metal's line, less the same in that metal's own oxide, were 92% (0.23 eV) off in r²SCAN, which misses that bar, though the sources themselves scatter by 0.1 to 0.3 eV. The shifts of metal–metal bonds in GaSe and InSe had the right sign and were 33% too small, but are too few for a test. No shift at a vacancy or a hydride was checked.", "series": "XPS shifts: added H atoms in amorphous In–Ga–Zn oxide (In:Ga:Zn = 2:1:2)", "cell": {"name": "cell 5, site 157", "atoms_with_no_defect": "In28 Ga14 Zn28 O91", "side_Å": 12.76, "film's_density_g/cm³": 6.03}, "charge": "−1", "hydrogen_is": "H on metal", "atoms_within_4_Å_of_the_defect_or_described_below,_by_their_numbers_in_this_cell,_xyz_in_Å": "H 161: 0.00 0.00 0.00; In 10: -1.20 1.27 -0.52; In 1: 1.69 -0.42 -1.38; O 102: -0.06 0.03 2.49; O 87: 0.55 1.41 -2.01; O 97: 0.32 -2.04 -1.61; O 137: -2.01 -1.69 0.42; O 106: 2.35 -1.10 0.63; Ga 32: -0.57 -2.64 -0.11; O 139: 0.14 2.59 0.77; Zn 47: 1.15 -1.50 2.06; Ga 34: 0.88 1.64 2.18; Zn 42: -1.96 -0.60 2.01; O 132: -2.65 1.04 1.20; O 130: -2.62 0.32 -1.71; O 120: 3.10 1.11 -0.74; O 157: 0.19 -3.10 1.46; In 3: 1.84 2.80 -0.75; Ga 40: -3.21 -1.21 -0.88; Ga 36: 3.52 0.28 0.96; O 93: 2.68 1.73 1.86", "about_this_form": ["This form came from a search for H on metal, which usually isn't the lowest at this charge: in r²SCAN a hydroxyl beside a metal–metal bond is often lower."], "atoms": [{"line": "O 1s of atom 137", "is": "the most changed O within 4 Å", "neighbours_(and_how_many_O_each_metal_has)": "Ga at 1.81 Å (4 O), Ga at 1.83 Å (4 O), Zn at 1.93 Å (4 O)", "from_the_defect_Å": 2.66, "in_the_perfect_film": "Ga at 1.83 Å (4 O), Ga at 1.86 Å (4 O), Zn at 1.95 Å (4 O)", "moved_from_there_Å": 0.59, "initial-state_shift_in_r²SCAN_eV": -0.14, "of_which_the_change_from_the_perfect_film_eV": -0.55, "shift_with_the_hole_eV": {"r²SCAN": 0.29, "LAK": 0.29, "HSE06": 0.28}}, {"line": "In 3d of atom 10", "is": "the nearest metal to an H on metal", "neighbours": "O at 2.08, 2.26, 2.27, 2.28 and 2.31 Å; H at 1.83 Å; nearest metal Ga at 3.22 Å", "from_the_defect_Å": 1.83, "in_the_perfect_film": "O at 2.06, 2.17, 2.20, 2.23 and 2.23 Å; nearest metal Ga at 3.12 Å", "moved_from_there_Å": 0.17, "initial-state_shift_in_r²SCAN_eV": 0.08, "of_which_the_change_from_the_perfect_film_eV": -0.45, "shift_with_the_hole_eV": {"r²SCAN": -0.08, "LAK": -0.06, "HSE06": -0.14}}], "other_atoms_within_4_Å": {"columns": "the atom (and its neighbours), its distance from the defect in Å, its initial-state shift in r²SCAN, and the change in that from the perfect film, in eV", "rows": ["In 1 (5 O and 1 H, was 5 O) 2.22 -0.12 -0.09", "O 102 (GaZn3) 2.49 0.45 -0.06", "O 87 (In3Zn) 2.52 -0.23 -0.51", "O 97 (In2Ga) 2.62 -0.13 -0.11", "O 106 (InGaZn) 2.67 -0.45 -0.24", "Ga 32 (4 O) 2.70 -0.12 -0.18", "O 139 (In3Ga) 2.70 0.71 -0.16", "Zn 47 (4 O) 2.80 -0.20 -0.09", "Ga 34 (4 O) 2.86 0.27 -0.06", "Zn 42 (4 O) 2.87 -0.02 -0.24", "O 132 (In2Zn2) 3.09 -0.22 -0.12", "O 130 (InGaZn) 3.14 -0.26 -0.20", "O 120 (In2Ga, was In2GaZn) 3.37 -0.75 -0.11", "O 157 (InGaZn) 3.43 0.05 -0.14", "In 3 (6 O, was 7 O) 3.44 -0.16 -0.10", "Ga 40 (4 O) 3.54 -0.51 -0.31", "Ga 36 (5 O) 3.66 -0.37 -0.18", "O 93 (InGa2, was In2Ga2) 3.69 0.07 -0.15"]}, "initial-state_shifts_in_r²SCAN_of_the_cell's_91_O": {"mean_change_from_the_perfect_film_of_the_11_within_4_Å_eV": -0.21, "greatest_eV": {"here": 1.15, "at_the_same_sites_in_the_perfect_film": 1.16}, "number_over_+0.8_eV": {"here": 2, "at_the_same_sites_in_the_perfect_film": 4}}, "rough_addition_to_the_shifts_beside_the_defect_if_it_were_alone,_with_no_background_or_free_carriers,_as_a_point_charge_in_the_film's_calculated_static_permittivity_eV": -0.2, "mean_seconds_for_one_hole_on_16_vCPUs,_with_the_last_two_starting_from_r²SCAN's_orbitals": {"the start in PBEsol": 196, "r²SCAN": 346, "LAK": 468, "HSE06": 2349}, "run_times": ["r²SCAN ground state, with core levels and field gradients, in VASP, 2 runs (161 to 162 atoms): 564 to 661 s each on 16 vCPUs (AMD EPYC).", "single points with a core hole in r²SCAN, then LAK, then HSE06, in VASP, 2 runs (162 atoms): 3,336 to 3,385 s each on 16 vCPUs (AMD EPYC).", "LAK ground state, with core levels and field gradients, in VASP (162 atoms): 815 s on 16 vCPUs (AMD EPYC).", "HSE06 ground state, with core levels and field gradients, in VASP (162 atoms): 2,556 s on 16 vCPUs (Intel Xeon)."]}